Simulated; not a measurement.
{"material": "amorphous SiO₂/largely crystalline HfO₂ with an oxide layer of 75% Dy and 25% Tl", "family": "dipole layers between amorphous silica and largely crystalline hafnia", "design": {"dopant": "Tl", "codopant": "Dy", "share": 75}, "added_cations_1e14_per_cm2": {"Dy": 5.44, "Tl": 1.81}, "method": "Learned potentials made this structure. NEP89 quenched the two films, and PET-MAD relaxed them, and then, with every mass set to 25 u, melted the middle of the stack at 5000 K, held it at 3200 K for 4.5 ps, cooled it to 1400 K in 9 ps and then to 100 K, and relaxed it. r²SCAN in our DFT code at 500 eV (PAW, Γ point, dipole correction) then relaxed it for up to 12 steps, towards 0.12 eV/Å. Atoms tagged 0 stayed where the potentials put them, and those tagged 2 moved as one body. The undoped stacks' and crystalline oxides' values were calculated beforehand in our DFT code, with the same PAW files. A threshold shift is the vacuum step of a blank, which is the same stack with a layer of HfO₂, less this stack's. The learned potential is poor for open 4f shells, so it melted Y in place of Dy, and only the DFT relaxation tells the two apart. There Dy is trivalent, with its 4f electrons held in the core, so their levels are left out of the gap.", "check_against_measurements": "This method missed its check: for six elements, differences between mean shifts were 0.32 V off, where 0.25 was allowed and predicting no change gives 0.44. That supports a large change's direction, and not its size. The other quantities are unchecked. Measured with Dy alone, in other stacks: about −0.25 V from a 1 nm cap, of which an unknown share reached the interface (Van Elshocht et al., Journal of Vacuum Science and Technology B 27, 209, 2009). No measured shift was compared for Tl.", "limits": "There is no silicon channel, gate metal or fixed charge, and the layer was put at the interface by hand. The potentials have no explicit long-range electrostatics. PET-MAD's energies favour large dipoles more than r²SCAN's do, so it probably exaggerates differences between layers. The slab's free faces can set its gap. The melt's height is fixed by an assumed volume for each oxide, which the added thickness mostly repeats.", "note": "This is one small glass. Its step scatters from glass to glass by 0.6 to 1.2 V, depending on the layer, so only the mean of many is a prediction. A state's shares are as our DFT code divides it among the atoms, and another division would give other shares.", "caution": "Some of these results are doubtful; see the notes after them.", "zero_of_the_shifts": "The blank only adds HfO₂ to HfO₂, which should shift nothing, yet its vacuum step lies 0.26 ± 0.05 V from that of the stack with no layer, for an unknown cause. So the zero of these shifts is unsure by about that much, and those from the blank were mostly more negative than the measured ones.", "threshold_shift_of_all_cells_V": {"mean": -0.504, "standard_error": 0.078, "cells": 124, "mean_from_the_stack_with_no_layer": -0.222}, "r2SCAN": {"vacuum_step_hafnia_less_silica_eV": -0.741, "slab_gap_eV": 3.933, "highest_filled_state_shares": {"O": 0.96, "Si": 0.0, "Hf": 0.04, "Dy": 0.0, "Tl": 0.0}, "lowest_empty_state_shares": {"O": 0.38, "Si": 0.02, "Hf": 0.01, "Dy": 0.22, "Tl": 0.36}, "threshold_shift_V": -1.155, "largest_force_left_eV_per_angstrom": 0.099, "dopants": {"Dy": {"effective_coordination_number": 5.07, "oxygen_bond_angstrom": 2.261, "share_of_its_oxygens_on_Si": 0.52, "share_of_its_oxygens_on_Hf": 0.52}, "Tl": {"effective_coordination_number": 5.11, "oxygen_bond_angstrom": 2.806, "share_of_its_oxygens_on_Si": 0.8, "share_of_its_oxygens_on_Hf": 0.2}}, "Si_O_Si_bridges": 44, "oxygens_on_one_Si": 9, "O_O_bonds": 0}, "structure_from_the_learned_potentials": {"cell_angstrom": [10.5, 10.5, 29.0], "elements": "O O O O Si Si O Si Si Si Si O O Si O O O O Si O O O Si O O O Si Si O Si Si Si Si O O O O Si O O O Si O Si O O O O Si O O O O O O Si Si O Si O O O O O Si O O O O Si O O Hf O O O O O O O O O O O O O O Hf O Hf O Hf O O Hf O O O O O Hf Hf O Hf O O O O O Hf O Hf Hf Hf O Hf O Hf O Hf O O O O O O Hf Hf Hf O Hf O O O Hf Hf Hf O O O O Hf Hf O Dy O Dy O O O Tl O Tl O Dy O O O O Dy Dy Dy", "tags": "111001101011111101001001001001000101011101111011100000110100111010100101112111121122211222112212121121212222222112221212121211122212112121121112111111111111111111", "positions_angstrom": [[1.526, 3.216, 10.442], [0.005, 6.338, 13.093], [1.204, 4.405, 14.541], [1.158, 9.436, 7.218], [10.282, 9.322, 8.024], [7.519, 6.463, 12.076], [4.797, 0.431, 13.097], [3.871, 9.848, 6.532], [10.451, 4.796, 13.637], [7.702, 5.45, 6.483], [3.751, 0.233, 9.425], [0.898, 8.543, 11.776], [1.135, 5.967, 10.763], [8.055, 8.832, 12.548], [4.52, 8.338, 12.74], [10.177, 3.793, 12.338], [6.388, 6.367, 6.284], [0.565, 0.804, 11.685], [8.786, 3.986, 8.876], [4.925, 8.612, 6.362], [10.248, 4.599, 9.084], [4.45, 1.598, 8.853], [5.206, 7.167, 7.045], [9.101, 4.66, 14.471], [5.641, 7.363, 8.61], [8.546, 9.056, 5.444], [4.035, 6.811, 12.458], [4.771, 2.083, 7.34], [7.656, 3.997, 5.749], [1.181, 4.667, 9.793], [1.164, 9.407, 5.606], [3.706, 4.853, 7.94], [9.131, 0.048, 5.847], [4.869, 4.925, 9.105], [3.899, 6.18, 7.004], [8.285, 3.438, 10.311], [9.299, 10.493, 7.476], [8.587, 3.567, 11.925], [6.724, 4.168, 15.532], [4.014, 6.689, 10.808], [9.624, 7.906, 7.563], [0.082, 9.785, 11.133], [2.459, 6.828, 12.87], [8.254, 4.477, 15.831], [4.597, 10.004, 10.582], [0.422, 7.996, 5.198], [2.393, 0.778, 10.09], [6.492, 6.318, 10.84], [5.265, 6.35, 9.833], [3.931, 3.467, 7.108], [6.352, 2.299, 7.208], [4.395, 0.877, 6.297], [0.125, 0.099, 5.14], [2.744, 9.601, 5.347], [7.209, 7.382, 13.417], [1.841, 1.82, 11.216], [9.46, 7.758, 5.928], [8.622, 7.57, 11.566], [7.792, 2.586, 6.554], [8.871, 6.288, 5.707], [7.823, 4.921, 12.353], [8.124, 2.25, 12.698], [6.721, 9.524, 11.93], [8.246, 1.367, 5.565], [5.139, 9.707, 12.124], [8.867, 2.793, 7.765], [2.69, 2.079, 12.525], [2.251, 5.004, 8.639], [7.91, 5.144, 8.089], [1.082, 6.942, 12.041], [3.472, 9.816, 8.12], [0.042, 9.553, 9.57], [3.93, 2.529, 18.274], [5.11, 6.083, 19.89], [1.436, 9.579, 23.857], [7.499, 7.842, 18.206], [7.689, 9.52, 20.256], [3.454, 2.689, 15.932], [7.618, 6.1, 20.232], [6.678, 6.081, 23.86], [2.182, 7.73, 18.079], [6.018, 9.35, 16.182], [1.75, 7.829, 22.04], [9.493, 9.584, 23.807], [9.49, 6.088, 23.814], [5.278, 2.54, 19.869], [2.701, 0.789, 18.184], [5.531, 0.831, 23.428], [4.28, 4.338, 21.847], [8.122, 6.084, 22.338], [0.305, 9.818, 19.041], [6.112, 7.876, 19.776], [4.28, 0.831, 21.842], [7.006, 4.333, 22.044], [8.68, 6.035, 18.511], [7.005, 0.832, 22.044], [4.85, 4.358, 18.083], [4.236, 6.091, 23.805], [10.159, 4.656, 18.754], [2.227, 4.055, 18.087], [5.534, 4.333, 23.432], [6.478, 0.877, 19.66], [7.004, 7.833, 22.046], [6.202, 4.346, 19.819], [1.753, 0.831, 22.04], [9.532, 0.833, 21.854], [9.492, 2.582, 23.809], [6.679, 9.583, 23.86], [1.751, 4.335, 22.034], [2.868, 9.58, 22.324], [4.237, 9.584, 23.797], [1.422, 0.907, 19.732], [4.582, 9.713, 17.385], [0.288, 0.831, 23.435], [9.532, 4.335, 21.855], [5.53, 7.832, 23.432], [3.556, 6.01, 16.296], [0.288, 4.332, 23.436], [9.426, 9.255, 16.656], [0.286, 7.83, 23.438], [2.398, 9.609, 20.312], [1.434, 6.078, 23.858], [4.827, 7.762, 18.111], [1.435, 2.585, 23.851], [8.415, 6.015, 16.478], [2.676, 2.602, 20.144], [9.104, 2.665, 18.608], [2.871, 6.083, 22.327], [8.12, 9.583, 22.336], [4.238, 2.584, 23.796], [1.257, 4.174, 19.854], [6.679, 2.582, 23.856], [0.113, 2.494, 20.084], [2.232, 6.063, 20.11], [8.123, 2.582, 22.334], [1.296, 7.99, 19.769], [2.87, 2.584, 22.322], [7.787, 2.577, 20.249], [0.294, 1.613, 17.782], [9.533, 7.83, 21.854], [9.957, 7.484, 19.093], [3.652, 6.145, 18.282], [8.9, 9.352, 18.579], [4.28, 7.831, 21.844], [1.019, 10.22, 16.771], [9.194, 3.32, 16.564], [9.543, 0.893, 13.559], [5.299, 9.719, 19.502], [7.591, 4.244, 18.386], [0.865, 1.12, 14.985], [1.742, 7.26, 15.464], [8.498, 9.47, 14.028], [5.336, 2.662, 11.703], [4.708, 5.624, 13.293], [4.664, 4.559, 15.255], [5.345, 1.115, 17.817], [8.121, 0.807, 18.407], [3.098, 9.899, 15.955], [9.14, 9.957, 11.809], [1.103, 3.136, 16.304], [7.673, 8.172, 15.665], [3.188, 1.03, 14.438]]}, "structure_after_r2SCAN": {"cell_angstrom": [10.5, 10.5, 29.0], "elements": "O O O O Si Si O Si Si Si Si O O Si O O O O Si O O O Si O O O Si Si O Si Si Si Si O O O O Si O O O Si O Si O O O O Si O O O O O O Si Si O Si O O O O O Si O O O O Si O O Hf O O O O O O O O O O O O O O Hf O Hf O Hf O O Hf O O O O O Hf Hf O Hf O O O O O Hf O Hf Hf Hf O Hf O Hf O Hf O O O O O O Hf Hf Hf O Hf O O O Hf Hf Hf O O O O Hf Hf O Dy O Dy O O O Tl O Tl O Dy O O O O Dy Dy Dy", "tags": "111001101011111101001001001001000101011101111011100000110100111010100101112111121122211222112212121121212222222112221212121211122212112121121112111111111111111111", "positions_angstrom": [[1.472, 3.247, 10.441], [-0.065, 6.364, 13.026], [1.129, 4.458, 14.504], [1.158, 9.436, 7.218], [10.282, 9.322, 8.024], [7.457, 6.478, 12.074], [4.703, 0.442, 13.125], [3.871, 9.848, 6.532], [10.378, 4.838, 13.601], [7.702, 5.45, 6.483], [3.708, 0.255, 9.418], [0.839, 8.576, 11.784], [1.118, 6.005, 10.729], [7.966, 8.852, 12.51], [4.46, 8.357, 12.75], [10.11, 3.809, 12.326], [6.388, 6.367, 6.284], [0.498, 0.83, 11.655], [8.786, 3.986, 8.876], [4.925, 8.612, 6.362], [10.234, 4.622, 9.07], [4.45, 1.598, 8.853], [5.206, 7.167, 7.045], [9.031, 4.753, 14.441], [5.641, 7.363, 8.61], [8.546, 9.056, 5.444], [3.976, 6.836, 12.447], [4.771, 2.083, 7.34], [7.656, 3.997, 5.749], [1.163, 4.696, 9.777], [1.164, 9.407, 5.606], [3.706, 4.853, 7.94], [9.131, 0.048, 5.847], [4.853, 4.935, 9.112], [3.899, 6.18, 7.004], [8.267, 3.436, 10.297], [9.299, 10.493, 7.476], [8.529, 3.583, 11.91], [6.576, 4.22, 15.4], [3.976, 6.722, 10.797], [9.624, 7.906, 7.563], [0.024, 9.807, 11.124], [2.398, 6.859, 12.855], [8.091, 4.56, 15.742], [4.496, 10.023, 10.607], [0.422, 7.996, 5.198], [2.332, 0.825, 10.035], [6.451, 6.324, 10.833], [5.229, 6.367, 9.832], [3.931, 3.467, 7.108], [6.352, 2.299, 7.208], [4.395, 0.877, 6.297], [0.125, 0.099, 5.14], [2.744, 9.601, 5.347], [7.116, 7.401, 13.392], [1.778, 1.839, 11.184], [9.46, 7.758, 5.928], [8.55, 7.59, 11.553], [7.792, 2.586, 6.554], [8.871, 6.288, 5.707], [7.765, 4.935, 12.327], [8.04, 2.276, 12.682], [6.636, 9.554, 11.898], [8.246, 1.367, 5.565], [5.057, 9.736, 12.137], [8.867, 2.793, 7.765], [2.618, 2.08, 12.499], [2.251, 5.004, 8.639], [7.91, 5.144, 8.089], [1.036, 6.97, 12.011], [3.472, 9.816, 8.12], [0.03, 9.55, 9.567], [3.674, 2.607, 18.212], [4.836, 6.159, 19.805], [1.108, 9.673, 23.772], [7.25, 7.923, 18.107], [7.411, 9.605, 20.167], [3.267, 2.74, 15.898], [7.337, 6.198, 20.142], [6.35, 6.175, 23.775], [1.922, 7.816, 18.002], [5.821, 9.439, 16.122], [1.422, 7.923, 21.955], [9.165, 9.678, 23.722], [9.162, 6.182, 23.729], [5.002, 2.625, 19.802], [2.44, 0.884, 18.091], [5.203, 0.925, 23.343], [3.952, 4.432, 21.762], [7.794, 6.178, 22.253], [0.04, 9.901, 18.963], [5.859, 7.951, 19.699], [3.952, 0.925, 21.757], [6.678, 4.427, 21.959], [8.424, 6.124, 18.437], [6.677, 0.926, 21.959], [4.606, 4.435, 17.98], [3.908, 6.185, 23.72], [9.905, 4.762, 18.685], [1.977, 4.127, 18.002], [5.206, 4.427, 23.346], [6.218, 0.966, 19.574], [6.676, 7.927, 21.961], [5.945, 4.425, 19.723], [1.426, 0.925, 21.955], [9.205, 0.927, 21.769], [9.164, 2.676, 23.724], [6.351, 9.677, 23.775], [1.423, 4.429, 21.949], [2.54, 9.674, 22.239], [3.909, 9.678, 23.712], [1.144, 1.005, 19.645], [4.376, 9.787, 17.311], [-0.04, 0.925, 23.35], [9.204, 4.429, 21.77], [5.202, 7.926, 23.347], [3.372, 6.116, 16.222], [-0.04, 4.426, 23.35], [9.199, 9.341, 16.592], [-0.042, 7.924, 23.353], [2.112, 9.709, 20.221], [1.107, 6.172, 23.773], [4.582, 7.847, 18.038], [1.107, 2.679, 23.766], [8.204, 6.094, 16.397], [2.392, 2.69, 20.059], [8.85, 2.746, 18.533], [2.543, 6.176, 22.242], [7.792, 9.677, 22.251], [3.91, 2.677, 23.711], [0.99, 4.269, 19.768], [6.351, 2.676, 23.77], [-0.168, 2.594, 20.009], [1.958, 6.149, 20.025], [7.795, 2.676, 22.249], [1.025, 8.082, 19.69], [2.542, 2.678, 22.237], [7.5, 2.681, 20.156], [0.042, 1.673, 17.725], [9.205, 7.924, 21.769], [9.69, 7.579, 19.028], [3.401, 6.241, 18.209], [8.639, 9.437, 18.506], [3.952, 7.925, 21.759], [0.798, 10.27, 16.728], [8.999, 3.403, 16.506], [9.428, 0.897, 13.537], [5.039, 9.805, 19.428], [7.339, 4.337, 18.296], [0.721, 1.175, 14.944], [1.559, 7.345, 15.396], [8.39, 9.499, 13.981], [5.269, 2.714, 11.797], [4.629, 5.641, 13.282], [4.483, 4.601, 15.259], [5.105, 1.201, 17.748], [7.871, 0.896, 18.336], [2.882, 9.932, 15.902], [9.07, 9.979, 11.774], [0.898, 3.167, 16.248], [7.484, 8.246, 15.612], [3.052, 1.08, 14.437]]}, "notes_on_the_results": {"known_limit": "Where our DFT code holds a lanthanide's 4f shell in the core, it uses pslibrary's PAW files with an added f projector. That projector was set by agreement with VASP, so a repeat in VASP isn't wholly independent. "}, "run_times": ["melt and quench of 2 cells with the learned potential PET-MAD, 64 runs (162 atoms): 2,609 to 7,715 s each on 4 vCPUs (AMD EPYC, Intel Xeon).", "r²SCAN relaxation in our DFT code, 124 runs (162 atoms): 99 to 851 s each on 16 vCPUs (AMD EPYC, Intel Xeon).", "HSE06 single point in our DFT code, 4 runs (162 atoms): 441 to 795 s each on 16 vCPUs (AMD EPYC, Intel Xeon)."]}